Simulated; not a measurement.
{"formula": "C12H11ClN2O3", "space_group": "P2_1", "property": "electric field gradients and quadrupole couplings", "method": {"name": "r²SCAN+rVV10", "program": "dft", "known_error": "In our tests on 74 crystals, 83 quadrupole couplings of various elements lay typically 10% from the measured ones, and within 25% four times in five, though small ones can be far off."}, "notes": ["The gradients are for atoms at rest. Vzz is the tensor's principal value of largest size. A coupling is the size of eQVzz/h, for the isotope's tabulated quadrupole moment Q (Stone, IAEA, INDC(NDS)-0833, 2021). A site's number counts its element's sites in the structure's order.", "Our tests had no ²H, and no ¹⁴N in a molecule. Where water or a CH₃, NH₃ or NH₄ group turns, a measured coupling is an average, and can be far smaller.", "The remaining notes are on the crystal's structure and ground state.", "In a crystal of molecules, the gap in r²SCAN+rVV10 was typically 35 to 45% narrower than by G₀W₀ in our tests."], "caution": "Some of these results are doubtful; see the notes after them.", "values": {"sites": {"C1": {"Vzz_1e21_V_per_m2": 2.53, "asymmetry": 0.26}, "C2": {"Vzz_1e21_V_per_m2": 3.37, "asymmetry": 0.53}, "C3": {"Vzz_1e21_V_per_m2": 3.03, "asymmetry": 0.04}, "C4": {"Vzz_1e21_V_per_m2": 2.39, "asymmetry": 0.28}, "C5": {"Vzz_1e21_V_per_m2": 2.98, "asymmetry": 0.02}, "C6": {"Vzz_1e21_V_per_m2": -3.54, "asymmetry": 0.65}, "C7": {"Vzz_1e21_V_per_m2": 2.82, "asymmetry": 0.52}, "C8": {"Vzz_1e21_V_per_m2": 2.58, "asymmetry": 0.3}, "C9": {"Vzz_1e21_V_per_m2": 2.51, "asymmetry": 0.31}, "C10": {"Vzz_1e21_V_per_m2": -3.94, "asymmetry": 0.51}, "C11": {"Vzz_1e21_V_per_m2": 1.65, "asymmetry": 0.3}, "C12": {"Vzz_1e21_V_per_m2": 2.62, "asymmetry": 0.37}, "H1": {"Vzz_1e21_V_per_m2": 2.9, "asymmetry": 0.06, "isotope": "2H", "quadrupole_coupling_size_MHz": 0.201, "highest_NQR_line_MHz": 0.154}, "H2": {"Vzz_1e21_V_per_m2": 2.81, "asymmetry": 0.08, "isotope": "2H", "quadrupole_coupling_size_MHz": 0.194, "highest_NQR_line_MHz": 0.15}, "H3": {"Vzz_1e21_V_per_m2": 3.53, "asymmetry": 0.13, "isotope": "2H", "quadrupole_coupling_size_MHz": 0.244, "highest_NQR_line_MHz": 0.191}, "H4": {"Vzz_1e21_V_per_m2": 2.96, "asymmetry": 0.04, "isotope": "2H", "quadrupole_coupling_size_MHz": 0.204, "highest_NQR_line_MHz": 0.155}, "H5": {"Vzz_1e21_V_per_m2": 2.95, "asymmetry": 0.07, "isotope": "2H", "quadrupole_coupling_size_MHz": 0.204, "highest_NQR_line_MHz": 0.157}, "H6": {"Vzz_1e21_V_per_m2": 2.88, "asymmetry": 0.05, "isotope": "2H", "quadrupole_coupling_size_MHz": 0.199, "highest_NQR_line_MHz": 0.152}, "H7": {"Vzz_1e21_V_per_m2": 2.38, "asymmetry": 0.25, "isotope": "2H", "quadrupole_coupling_size_MHz": 0.165, "highest_NQR_line_MHz": 0.134}, "H8": {"Vzz_1e21_V_per_m2": 2.73, "asymmetry": 0.09, "isotope": "2H", "quadrupole_coupling_size_MHz": 0.189, "highest_NQR_line_MHz": 0.146}, "H9": {"Vzz_1e21_V_per_m2": 2.61, "asymmetry": 0.1, "isotope": "2H", "quadrupole_coupling_size_MHz": 0.18, "highest_NQR_line_MHz": 0.14}, "H10": {"Vzz_1e21_V_per_m2": 3.64, "asymmetry": 0.12, "isotope": "2H", "quadrupole_coupling_size_MHz": 0.251, "highest_NQR_line_MHz": 0.196}, "H11": {"Vzz_1e21_V_per_m2": 3.06, "asymmetry": 0.05, "isotope": "2H", "quadrupole_coupling_size_MHz": 0.211, "highest_NQR_line_MHz": 0.161}, "O1": {"Vzz_1e21_V_per_m2": 13.5, "asymmetry": 0.04, "isotope": "17O", "quadrupole_coupling_size_MHz": 8.38, "highest_NQR_line_MHz": 2.51}, "O2": {"Vzz_1e21_V_per_m2": -13.8, "asymmetry": 0.6, "isotope": "17O", "quadrupole_coupling_size_MHz": 8.52, "highest_NQR_line_MHz": 2.41}, "O3": {"Vzz_1e21_V_per_m2": -13.4, "asymmetry": 0.81, "isotope": "17O", "quadrupole_coupling_size_MHz": 8.32, "highest_NQR_line_MHz": 2.27}, "N1": {"Vzz_1e21_V_per_m2": -7.41, "asymmetry": 0.86, "isotope": "14N", "quadrupole_coupling_size_MHz": 3.66, "highest_NQR_line_MHz": 3.53}, "N2": {"Vzz_1e21_V_per_m2": -10.7, "asymmetry": 0.36, "isotope": "14N", "quadrupole_coupling_size_MHz": 5.29, "highest_NQR_line_MHz": 4.44}, "Cl": {"Vzz_1e21_V_per_m2": 34.8, "asymmetry": 0.11, "Vzz_axis": "towards a neighbouring C", "isotope": "35Cl", "quadrupole_coupling_size_MHz": 68.7, "highest_NQR_line_MHz": 34.4}}}, "structure": {"cell": {"a": 4.444, "b": 12.057, "c": 10.644, "beta": 94.77}, "sites": [["C", "2a", 0.0544, 0, 0.0963], ["C", "2a", 0.0339, 0.2938, 0.4042], ["C", "2a", 0.0607, 0.274, 0.8912], ["C", "2a", 0.1163, 0.8139, 0.0175], ["C", "2a", 0.1224, 0.4595, 0.813], ["C", "2a", 0.1694, 0.9271, 0.011], ["C", "2a", 0.1706, 0.859, 0.5262], ["C", "2a", 0.1777, 0.3194, 0.2994], ["C", "2a", 0.1865, 0.3461, 0.8066], ["C", "2a", 0.2949, 0.1467, 0.3611], ["C", "2a", 0.3464, 0.224, 0.2718], ["C", "2a", 0.3815, 0.2994, 0.7178], ["H", "2a", 0.1035, 0.0877, 0.0912], ["H", "2a", 0.1024, 0.1857, 0.8844], ["H", "2a", 0.0964, 0.5401, 0.3959], ["H", "2a", 0.1626, 0.3972, 0.2497], ["H", "2a", 0.2124, 0.7579, 0.9522], ["H", "2a", 0.2122, 0.5157, 0.7459], ["H", "2a", 0.2767, 0.7194, 0.4218], ["H", "2a", 0.3692, 0.0625, 0.3793], ["H", "2a", 0.423, 0.2102, 0.7238], ["H", "2a", 0.4448, 0.5343, 0.4011], ["H", "2a", 0.4903, 0.214, 0.1959], ["O", "2a", 0.1045, 0.188, 0.4424], ["O", "2a", 0.2117, 0.9591, 0.5507], ["O", "2a", 0.2726, 0.5791, 0.3685], ["N", "2a", 0.3083, 0.8041, 0.4362], ["N", "2a", 0.4936, 0.8601, 0.363], ["Cl", "2a", 0.3806, 0.9789, 0.8942]], "relaxed_in": "r²SCAN+rVV10", "starting_structure": "a measured one from the Crystallography Open Database"}, "ground_state": {"method": "r²SCAN+rVV10", "program": "dft", "energy_above_hull_meV_per_atom": 304, "magnetic_order": "none"}, "notes_on_the_results": {"notes": ["Among the atoms of Cl, Vzz lies along 2 different directions.", "By Löwdin's projections, Cl's p orbital along the axis of Vzz holds 1.27 electrons, and the two across it 1.93 each on average. These counts move charge from anions to cations, so they compare only between sites with like neighbours, and to about 0.03 electron. In our tests such counts followed large changes of a gradient, but not always those of about 10%.", "Where the asymmetry is near 1, Vzz's sign and axis say little.", "The remaining notes are on the crystal's structure and ground state.", "Its volume ends 8% smaller than in the measured structure from which it began. The calculation leaves out thermal and zero-point expansion."]}, "run_times": {"this_property": ["r²SCAN+rVV10 single point with electric field gradients (58 atoms, 84 k-points): 29 s on 16 vCPUs (Intel Xeon).", "r²SCAN+rVV10 single point (58 atoms, 84 k-points): 48 s on 16 vCPUs (Intel Xeon).", "Together these used 21 vCPU-minutes."]}}